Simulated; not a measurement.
{"formula": "La3Au3Sb4", "space_group": "I-43d", "property": "spin–orbit splittings at the band edges", "method": {"name": "r²SCAN with spin–orbit coupling", "program": "dft", "known_error": "In our tests on 11 semiconductors with no atom heavier than tellurium, r²SCAN's split-off energies were typically 5% under the measured ones (in Carrier and Wei, arXiv:cond-mat/0403409), while its gaps are usually too narrow, and its spin splittings have had only one test against measurement (Sakano et al., arXiv:1205.3005)."}, "notes": ["The bands, and so the gap, were made self-consistent with spin–orbit coupling, with no atom moved.", "Coordinates of k are in the reciprocal axes of the conventional cell.", "The remaining notes are on the crystal's structure and ground state.", "Without spin–orbit coupling, a narrow gap in r²SCAN+rVV10 of a compound of Sb, Te, Hg or Tl can be too wide as well as too narrow.", "With spin–orbit coupling a gap in r²SCAN+rVV10 is usually too narrow, so it needn't be nearer the real one than the gap without."], "caution": "The crystal's structure or ground state is in some doubt; see the notes after the results.", "values": {"r²SCAN_gap_without_the_coupling_eV": 0.76, "r²SCAN_gap_with_the_coupling_eV": 0.64, "valence_top_at": "near k = (0.33, 0.02, 0.02)", "conduction_bottom_at": "Γ", "valence_spin_splitting_meV": 7, "conduction_spin_splitting_meV": 0}, "measured": ["Measured: band gap 0.15 eV (polycrystal, optical reflectivity)."], "structure": {"cell": {"a": 10.158}, "sites": [["La", "12a", 0.375, 0, 0.25], ["Au", "12b", 0.875, 0, 0.25], ["Sb", "16c", 0.0846, 0.0846, 0.0846]], "relaxed_in": "r²SCAN+rVV10", "starting_structure": "a calculated one from the Materials Project"}, "ground_state": {"method": "r²SCAN+rVV10", "program": "dft", "energy_above_hull_meV_per_atom": 0, "magnetic_order": "none"}, "notes_on_the_results": {"notes": ["Without the coupling, neither edge is a threefold level that lies clear of the other bands, so no split-off energy is given.", "Spins at the valence edge: the band's two branches lie 7.3 meV apart. The edge is a valley away from the k-points at which time reversal makes them meet, so it has no linear coefficient.", "Spins at the conduction edge: the band's two branches lie within 1 meV of each other. At Γ the level is fourfold, or nearly, so no one linear coefficient describes it.", "The remaining notes are on the crystal's structure and ground state.", "The ground state's band edges weren't searched for again with spin–orbit coupling, so its gap with that may be too wide."]}, "run_times": {"this_property": ["r²SCAN single point, 2 runs (20 atoms): 19 s (3×3×3 k-mesh) and 36 s (5×5×5 k-mesh) on 4 vCPUs (AMD EPYC).", "r²SCAN single point with band energies (20 atoms, 4×4×4 k-mesh, bands at 20 k-points): 24 s on 16 vCPUs (AMD EPYC).", "r²SCAN single point with band energies (20 atoms, 4×4×4 k-mesh, bands at 9 k-points): 46 s on 4 vCPUs (AMD EPYC).", "r²SCAN+SOC single point with band energies (20 atoms, 3×3×3 k-mesh, with a search for the band edges over many further k-points): 1.7 min on 16 vCPUs (AMD EPYC).", "Together these used 41 vCPU-minutes."]}}